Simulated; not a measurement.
{"formula": "W2Mn3Fe", "space_group": "P6_3/mmc", "property": "phonon-limited electrical resistivity", "method": {"name": "An attempt at harmonic phonons and their coupling to each spin's electrons by linear response in PBEsol, without spin–orbit coupling", "program": "dft", "known_error": "It leaves out magnons and disorder of the spins, and in our tests it gave 0.24 to 0.79 times the measured resistivities of seven magnets that are ordered at 300 K, and Fe's current a polarisation of 21%, against 77% measured in a film (arXiv:2412.20531)."}, "notes": ["It's in PBEsol since we don't run r²SCAN's linear response on magnets.", "The remaining notes are on the crystal's structure and ground state.", "r²SCAN puts the magnetic metals Cr, Fe and Co too low in energy beside many of their compounds, so one that has been made can seem unstable, most of all where that element is among its competing phases.", "A non-collinear magnetic order, of which none was calculated, may be lower.", "r²SCAN can give a metal moments that are too large, or that the real one lacks, and can choose the wrong order."], "caution": "The crystal's structure or ground state is in some doubt; see the notes after the results.", "values": {"resistivity_300K_microohm_cm": null}, "structure": {"cell": {"a": 4.795, "c": 7.83}, "sites": [["W", "4f", "1/3", "2/3", 0.0647], ["Mn", "6h", 0.8301, 0.6602, 0.25], ["Fe", "2a", 0, 0, 0]], "relaxed_in": "r²SCAN", "starting_structure": "a calculated one from the Open Quantum Materials Database"}, "ground_state": {"method": "r²SCAN", "program": "dft", "energy_above_hull_meV_per_atom": 118, "magnetic_order": "antiferromagnetic", "kind_of_order_is_decided_in_this_method": false}, "notes_on_the_results": {"notes": ["No value is given. PBEsol loses its moments, so the response would be of another state than the ground state's. Either state may be the real one.", "The remaining notes are on the crystal's structure and ground state.", "The magnetic order is undecided, since the lowest states are too close to rank with confidence.", "In its magnetic order, a distortion strains the crystal by up to 0.9% and shifts atoms by up to 0.09 Å, which is averaged out in the structure that is given."]}, "run_times": {"this_property": ["PBEsol single point (24 atoms, 45 k-points, spin-polarised): 39 s on 4 vCPUs (Intel Xeon).", "PBEsol single point, 2 runs (24 atoms, 320 k-points): 23 s and 57 s (spin-polarised) on 16 vCPUs (Intel Xeon).", "PBEsol relaxation (24 atoms, 128 k-points, spin-polarised, 7 steps): 64 s on 16 vCPUs (Intel Xeon).", "Together these used 41 vCPU-minutes."]}}